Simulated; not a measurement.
{"formula": "La3Ga4Al2", "space_group": "C2/m", "property": "Bader charges", "method": {"name": "r²SCAN, with Bader's analysis of the density", "program": "our DFT code", "known_error": "In our tests on over 100 crystals, our DFT code's and VASP's mean charges of an element differed by 0.01 e in the median, and by about 0.3 e at most, in perchlorates, where our DFT code's match a calculation with all the electrons."}, "notes": ["Sites are numbered by element in the order of the structure's list, and are given only where an element's atoms differ by 0.05 e or more.", "A Bader charge is not an oxidation state: in a salt it's usually smaller, and in an alloy it also counts how the atoms share the space.", "Our own script averages the atoms' charges, and gives any maximum of the density on a bond between two like atoms of a non-metal or metalloid to those atoms.", "Electrons between the atoms, as in an electride, count as an atom's unless the density has a maximum there."], "values": {"mean_charges_e": {"La": 1.44, "Ga": -1.39, "Al": 0.61}, "charges_of_unlike_sites_e": {"Ga1": -1.61, "Ga2": -1.17}, "mean_basin_volumes_Å3": {"La": 24.6, "Ga": 28.0, "Al": 17.1}}, "structure": {"cell": {"a": 11.728, "b": 4.335, "c": 8.761, "beta": 98.96}, "sites": [["La", "2a", 0, 0, 0], ["La", "4i", 0.3347, 0, 0.332], ["Ga", "4i", 0.0581, 0, 0.3922], ["Ga", "4i", 0.2809, 0, 0.9481], ["Al", "4i", 0.389, 0, 0.7222]], "relaxed_in": "r²SCAN", "starting_structure": "a calculated one from the Alexandria database"}, "ground_state": {"method": "r²SCAN", "program": "our DFT code", "energy_above_hull_meV_per_atom": 2, "magnetic_order": "none"}, "run_times": {"this_property": ["Our DFT code, r²SCAN single point with Bader charges (9 atoms, 432 k-points): 15 s on 16 vCPUs (AMD EPYC)."]}}